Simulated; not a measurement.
{"formula": "BaBi2F12", "space_group": "P-1", "property": "relaxed structure and formation energy", "method": {"name": "r²SCAN+rVV10", "program": "dft", "known_error": "On layered crystals in our tests, it missed measured formation enthalpies by 0.08 eV per atom and volumes by 1.9% on average; but in 131 F-rich crystals, r²SCAN+rVV10, mostly without a U, made every volume smaller than the measured one, by 6% on average. Its competing phases and elements may have used any of our builds. Put on one zero, their energies agreed within 0.13 meV per atom in nine of ten, but about one magnetic run in fifty ended in another state."}, "notes": ["The values with spin–orbit coupling rest on a further run, with no atom moved. All the others leave it out. In our tests on four compounds of Pb, formation energies lay 0.12 eV per atom below measured enthalpies on average without the coupling, and 0.03 below with it.", "The hull is built from a list of measured and predicted phases of these elements, in the same method. Most of those were relaxed by a learned potential and then loosely by DFT, which in a few left the potential's cell as it was.", "Without spin–orbit coupling, which lowers free atoms of Tl, Pb, Bi and Po, the cohesive energy is too high.", "A label such as F1 counts that element's sites, in the structure's order.", "The formation energy is relative to bcc Ba, rhombohedral Bi and F₂ molecules.", "The gap of a halide in r²SCAN+rVV10 is typically 25 to 35% too narrow, by our tests."], "caution": "Some of these results are doubtful; see the notes after them.", "values": {"formation_energy_eV_per_atom": -2.537, "energy_above_hull_meV_per_atom": 0, "cohesive_energy_eV_per_atom": 3.73, "band_gap_eV": 3.42, "gap_is_direct": true, "least_direct_gap_eV": 3.42, "density_g_per_cm3": 6.05, "volume_Å3_per_atom": 14.32, "magnetic_order": "none", "formation_energy_with_spin_orbit_eV_per_atom": -2.469, "band_gap_with_spin_orbit_eV": 3.46, "least_direct_gap_with_spin_orbit_eV": 3.46, "dimensions_of_bonding": 2, "is_polar": false, "nearest_neighbours_Å": {"Bi–F": 1.96, "Ba–F": 2.74}, "neighbours": {"Ba": "12 F at 2.74 to 2.97 Å [BaF₁₂ cuboctahedron]", "Bi": "6 F at 1.96 to 2.06 Å [BiF₆ octahedron, angles 80 to 98°]", "F1 and F6": "1 Bi at 2.06 Å and 2 Ba at 2.80 to 2.97 Å", "F2 and F5": "1 Bi at 2.01 Å and 1 Ba at 2.74 to 2.77 Å", "F3 and F4": "1 Bi at 1.96 to 1.97 Å"}, "shortest_distances_of_other_pairs_Å": {"Ba–Bi": 3.77}, "lowest_mixture_of_other_formulas": [{"formula": "BaBiF7", "space_group": "Pa-3", "share_of_atoms": 0.6, "formation_energy_eV_per_atom": -2.883, "structure_is_by_analogy": true}, {"formula": "BiF5", "space_group": "I4/m", "share_of_atoms": 0.4, "formation_energy_eV_per_atom": -1.98, "structure_is_from": "the Materials Project"}], "energy_above_that_mixture_meV_per_atom": -15}, "structure": {"cell": {"a": 4.957, "b": 4.97, "c": 9.002, "alpha": 102.12, "beta": 91.42, "gamma": 97.22}, "sites": [["Ba", "1a", 0, 0, 0], ["Bi", "2i", 0.4047, 0.3083, 0.7122], ["F", "2i", 0.1116, 0.4605, 0.8519], ["F", "2i", 0.1667, 0.9466, 0.7056], ["F", "2i", 0.2351, 0.406, 0.5352], ["F", "2i", 0.2933, 0.8642, 0.3908], ["F", "2i", 0.3693, 0.3193, 0.2177], ["F", "2i", 0.4555, 0.7808, 0.0888]], "relaxed_in": "r²SCAN+rVV10", "before_relaxation": {"source": "a guess, made by putting other elements into another crystal's structure, and relaxing or resizing it with learned potentials", "space_group": "P-1", "cell": {"a": 5.198, "b": 5.33, "c": 8.943, "alpha": 97.33, "beta": 96.54, "gamma": 101.72}, "sites": [["Ba", "1a", 0, 0, 0], ["Bi", "2i", 0.4281, 0.3086, 0.7112], ["F", "2i", 0.1567, 0.4131, 0.8412], ["F", "2i", 0.1957, 0.9553, 0.7081], ["F", "2i", 0.2433, 0.3891, 0.5247], ["F", "2i", 0.2975, 0.8313, 0.3877], ["F", "2i", 0.3508, 0.3269, 0.215], ["F", "2i", 0.4045, 0.7692, 0.0845]]}}, "notes_on_the_results": {"notes": ["DFT reaches this structure both by itself and after a learned potential has taken the relaxation's first steps. No distortion of lower symmetry was looked for, except any that an order of spins or orbitals brings, so the crystal may be unstable against one.", "Through its 12 F, Ba shares faces with 2 Bi, edges with 4 Ba, and corners with 6 Bi. Through its 6 F, Bi shares a face with 1 Ba, and corners with 3 Ba.", "The strongest bonds, judged by their lengths, form layers, and the shortest contact between those is F–F at 2.73 Å.", "Learned potentials relaxed some other structures of this formula and put them higher, and DFT didn't calculate them, so one may still be lower.", "No moments survive from a start with parallel spins.", "The band gap is direct, at Γ. The valence bands are as high at the zone-boundary point k = (0, 0.5, 0), to within 0.01 eV. Here k is in the reciprocal axes of the conventional cell."]}, "run_times": {"relaxation_and_ground_state": ["The learned potential PET-MAD, first guess at the structure, which DFT may not use (15 atoms): 14 s on 4 vCPUs (AMD EPYC).", "r²SCAN+rVV10 single point, 2 runs (15 atoms, spin-polarised): 8 s (48 k-points) and 11 s (50 k-points) on 16 vCPUs (AMD EPYC).", "r²SCAN+rVV10 single point (15 atoms, 32 k-points): 11 s on 4 vCPUs (AMD EPYC).", "r²SCAN+rVV10 relaxation, 4 runs (15 atoms): from 8 s (32 k-points, 5 steps) to 14 s (192 k-points, 2 steps) on 16 vCPUs (AMD EPYC), summing to 43 s.", "r²SCAN+rVV10 single point with band energies, 2 runs (15 atoms, 48 k-points): 8 s (bands at 51 k-points) and 19 s (bands at 185 k-points) on 16 vCPUs (AMD EPYC).", "r²SCAN+rVV10+SOC single point with band energies (15 atoms, 32 k-points, bands at 13 k-points): 16 s on 16 vCPUs (AMD EPYC).", "Together these used 30 vCPU-minutes."]}}